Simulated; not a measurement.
{"formula": "HfTiRh2", "space_group": "Fm-3m", "property": "orbital make-up of the electronic states", "method": {"name": "r²SCAN, with Löwdin's projections of the states", "program": "our DFT code", "known_error": "In our tests on 61 crystals, our DFT code and VASP agreed within 0.05 eV on a centre and 1 point on a share nine times in ten, but another choice of orbitals often changes a share by 10 to 60% of itself, and typically moves a centre by 0.1 eV, or by 0.3 for an early metal's d and 0.7 for a metal's p."}, "notes": ["Our DFT code projects the states on free atoms' orbitals, made orthogonal by Löwdin's method, and our own script averages over energy, so counts and shares are approximate.", "A shell's centre is the mean energy of the middle 80% of its filled states, over all its element's atoms, and its marks are the means around their 10% and 90% points. Its count includes its share of the bonds, so a formally empty shell has one too.", "Energies are from the Fermi level, and states are counted down to −12 eV, or −17 for Hf 5d and Ti 3d. A shell may have gaps between its marks, so its centre is a mean and needn't be a level. Weight in a distant band can pull a mark far out, and the centre too.", "Densities of states are of both spins, and are converged to about 5%, except beside narrow peaks and in dips. Those at the Fermi level are averaged over about 0.1 eV, so beside a steep edge they take in its tail.", "The rest of the states lies in shells that aren't named, such as most elements' outer s, or in no orbital, as between the atoms. Most metals' empty p shells aren't projected on, so their neighbours' counts and shares take in part of that weight.", "These states are calculated without spin–orbit coupling, which would split Hf 5d."], "values": {"filled_shells": {"Hf 5d": {"electrons_per_atom": 2.9, "centre_eV": -3.47, "lower_mark_eV": -5.1, "upper_mark_eV": -0.8}, "Ti 3d": {"electrons_per_atom": 2.7, "centre_eV": -2.59, "lower_mark_eV": -4.9, "upper_mark_eV": -0.2}, "Rh 4d": {"electrons_per_atom": 8.3, "centre_eV": -3.51, "lower_mark_eV": -4.9, "upper_mark_eV": -1.8}}, "states_at_the_fermi_level_per_eV_per_atom": 1.14, "mean_states_per_eV_per_atom_in_ranges_from_the_fermi_level": {"−1.5 to 0 eV": 0.47, "−0.3 to 0 eV": 1.04, "0 to 0.3 eV": 1.3, "0 to 1.5 eV": 1.53}, "shares_at_the_fermi_level_percent": {"Ti 3d": 38, "Rh 4d": 36, "Hf 5d": 15, "the rest": 11}, "states_at_the_fermi_level_per_eV_per_atom_of_its_element": {"Hf 5d": 0.68, "Ti 3d": 1.72, "Rh 4d": 0.81}}, "structure": {"cell": {"a": 6.354}, "sites": [["Hf", "4a", 0, 0, 0], ["Ti", "4b", 0.5, 0.5, 0.5], ["Rh", "8c", 0.25, 0.25, 0.25]], "relaxed_in": "r²SCAN", "starting_structure": "a calculated one from the Alexandria database"}, "ground_state": {"method": "r²SCAN", "program": "our DFT code", "energy_above_hull_meV_per_atom": 88, "magnetic_order": "none"}, "notes_on_the_results": {"notes": ["Within 1.5 eV of the Fermi level the density of states, per eV and atom and averaged over about 0.1 eV, is highest (2.03) at +0.95 eV. It stays above half of that from −0.18 to +1.48 eV. Within 1.5 eV of the Fermi level it is lowest (0.19) at −1.05 eV."]}, "run_times": {"this_property": ["Our DFT code, r²SCAN single point with density of states (4 atoms, 10×10×10 k-mesh, 18×18×18 k-mesh for the density of states): 15 s on 4 vCPUs (Intel Xeon)."]}}